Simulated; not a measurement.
{"formula": "TiAgZn6", "space_group": "P4/mmm", "property": "relaxed structure and formation energy", "method": {"name": "r²SCAN", "program": "dft", "known_error": "On alloys and other crystals with few anions or none in our tests, it missed measured formation enthalpies by 0.05 eV per atom and volumes by 1.5% on average. Its competing phases and elements may have used any of our builds. Put on one zero, their energies agreed within 0.13 meV per atom in nine of ten, but about one magnetic run in fifty ended in another state."}, "notes": ["A learned potential took the relaxation's first steps, and DFT finished it. No distortion of lower symmetry was looked for, except any that an order of spins or orbitals brings, so the crystal may be unstable against one.", "The hull is built from a list of measured and predicted phases of these elements, in the same method. Most of those were relaxed by a learned potential and then loosely by DFT, which in a few left the potential's cell as it was.", "In our tests the cohesive energies of 22 transition metals missed by 0.4 eV per atom on average, and a compound carries its elements' errors in proportion.", "The states at the Fermi level are averaged over about 0.1 eV.", "A label such as Zn1 counts that element's sites, in the structure's order.", "The formation energy is relative to ω-Ti (lower in r²SCAN than its usual form), fcc Ag and hcp Zn.", "Our list of phases has no other structure of this formula, so none was compared."], "caution": "Some of these results are doubtful; see the notes after them.", "values": {"formation_energy_eV_per_atom": -0.108, "energy_above_hull_meV_per_atom": 27, "cohesive_energy_eV_per_atom": 2.16, "band_gap_eV": 0.0, "states_at_fermi_level_per_eV_per_atom": 0.31, "unenhanced_sommerfeld_coefficient_mJ_per_K2_per_mol_of_atoms": 0.74, "density_g_per_cm3": 7.73, "volume_Å3_per_atom": 14.71, "magnetic_order": "ferromagnetic", "kind_of_order_is_decided_in_this_method": false, "net_moment_μB_per_formula_unit": 0.26, "dimensions_of_bonding": 3, "is_polar": false, "nearest_neighbours_Å": {"Ti–Zn": 2.69, "Zn–Zn": 2.69, "Ag–Zn": 2.7}, "neighbours": {"Ti": "12 Zn (8 at 2.69 and 4 at 2.88 Å) [cuboctahedron]", "Ag": "12 Zn (8 at 2.70 and 4 at 2.88 Å) [cuboctahedron]", "Zn1": "8 Zn at 2.69 Å and 4 Ti at 2.88 Å [cuboctahedron]", "Zn2": "8 Zn at 2.70 Å and 4 Ag at 2.88 Å [cuboctahedron]", "Zn3": "2 Ti at 2.69 Å, 8 Zn (2 at 2.69, 2 at 2.70 and 4 at 2.88 Å) and 2 Ag at 2.70 Å [cuboctahedron]"}, "shortest_distances_of_other_pairs_Å": {"Ti–Ag": 3.54}, "lowest_mixture_of_other_formulas": [{"formula": "Ti5Zn39", "space_group": "C2/m", "share_of_atoms": 0.379, "formation_energy_eV_per_atom": -0.119, "structure_is_by_analogy": true}, {"formula": "AgZn2", "space_group": "Fd-3m", "share_of_atoms": 0.375, "formation_energy_eV_per_atom": -0.048, "structure_is_by_analogy": true}, {"formula": "TiZn2", "space_group": "P6_3/mmc", "share_of_atoms": 0.246, "formation_energy_eV_per_atom": -0.29, "structure_is_from": "the Materials Project"}], "energy_above_that_mixture_meV_per_atom": 27}, "structure": {"cell": {"a": 4.08, "c": 7.071}, "sites": [["Ti", "1a", 0, 0, 0], ["Ag", "1b", 0, 0, 0.5], ["Zn", "1c", 0.5, 0.5, 0], ["Zn", "1d", 0.5, 0.5, 0.5], ["Zn", "4i", 0, 0.5, 0.2489]], "relaxed_in": "r²SCAN", "before_relaxation": {"source": "a calculated one from the Alexandria database", "space_group": "P4/mmm", "cell": {"a": 4.117, "c": 7.221}, "sites": [["Ti", "1a", 0, 0, 0], ["Ag", "1b", 0, 0, 0.5], ["Zn", "1c", 0.5, 0.5, 0], ["Zn", "1d", 0.5, 0.5, 0.5], ["Zn", "4i", 0, 0.5, 0.2468]]}}, "notes_on_the_results": {"notes": ["The magnetic order is undecided, since the lowest states are too close to rank with confidence. DFT often gives a metal weak moments that the real one lacks, so this one's may not be real."]}, "run_times": {"relaxation_and_ground_state": ["The learned potential PET-MAD, first guess at the structure, which DFT may not use (8 atoms): 13 s on 4 vCPUs (AMD EPYC).", "r²SCAN single point, 10 runs: from 6 s (8 atoms, 294 k-points, light settings) to 57 s (16 atoms, 144 k-points, spin-polarised, light settings) on 4 vCPUs, summing to 4.0 min.", "r²SCAN single point, 2 runs (16 atoms, 144 k-points, spin-polarised, light settings): 9 to 14 s each on 16 vCPUs (AMD EPYC).", "r²SCAN relaxation, 2 runs (8 atoms, 405 k-points, spin-polarised, 6 steps): 11 s each on 16 vCPUs (AMD EPYC).", "r²SCAN single point with band energies (8 atoms, 720 k-points, bands at 175 k-points, spin-polarised): 13 s on 16 vCPUs (Intel Xeon).", "Together these used 32 vCPU-minutes."]}}